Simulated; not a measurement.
{"formula": "Ti2Ni2PtCuAl2", "space_group": "P-4m2", "property": "optical response and colour of a metal", "method": {"name": "r²SCAN", "program": "dft", "known_error": "In our tests on 21 metals, its reflectance near 633 nm missed the measured one by 4 percentage points in the median, but by 19 to 28 in copper, TiN and AuAl₂, and in an earlier test by 38 in VN."}, "notes": ["The spectrum is that of independent particles, without local fields or spin–orbit coupling. The free electrons' damping isn't calculated, but taken as 0.1 eV. The transitions between bands are smeared by 0.1 eV, and their lifetimes, which would smooth peaks and dips, are left out.", "A reflectance is a flat surface's at normal incidence, and the colour is that of its mirror reflection in daylight. They and ε are means over polarisations. The film is free-standing and has that mean ε, and the sunlight is AM1.5G. The sphere is far smaller than the wavelength, and a value for a range is a mean over photon energy. The dip is the lowest clear local minimum from 390 to 750 nm, and its place is only rough.", "The lowest plasmon is taken as the first energy at which ε₁ rises through zero with an ε₂ under 2, or under 5 if that zero is sharp. The strongest peak of energy loss can lie far higher. Over 8 eV ε₁ often grazes zero, so the plasmon can be many eV wide, and another zero could have counted. Its energy hasn't been tested against measurement."], "values": {"unscreened_plasma_energy_of_free_electrons_eV": 3.82, "least_unscreened_plasma_energy_over_polarisations_eV": 3.72, "polarisation_of_plasmon_and_onset": "none, as they are those of the mean ε", "lowest_plasmon_eV": 16.22, "interband_onset_eV": null, "reflectance_percent": {"450 nm": 44, "550 nm": 46, "633 nm": 41, "650 nm": 41}, "permittivity_at_633_nm": {"ε1": 6.8, "ε2": 13}, "dip_in_reflectance": {"wavelength_nm": 650, "reflectance_percent": 41}, "interband_ε2": {"0.5 eV": 85, "0.75 eV": 36, "1 eV": 23, "1.25 eV": 19, "1.5 eV": 17, "2 eV": 13, "3 eV": 18, "5 eV": 9.0}, "colour_CIELAB": {"L*": 73, "a*": -4, "b*": 0, "C*": 4}, "sunlight_absorbed_by_an_opaque_piece_percent": 47, "daylight_through_a_10_nm_film_percent": 27, "width_of_hyperbolic_range_eV": 0.0, "absorption_of_a_small_sphere_in_water_um2_per_um3": {"400 to 700 nm": 12, "700 to 1350 nm": 7.7}, "mean_interband_ε2_from_800_to_2500_nm": 32}, "structure": {"cell": {"a": 4.205, "c": 6.07}, "sites": [["Ti", "2g", 0, 0.5, 0.2572], ["Ni", "1a", 0, 0, 0], ["Ni", "1c", 0.5, 0.5, 0.5], ["Pt", "1b", 0.5, 0.5, 0], ["Cu", "1d", 0, 0, 0.5], ["Al", "2g", 0, 0.5, 0.7425]], "relaxed_in": "r²SCAN", "starting_structure": "a calculated one from the Open Quantum Materials Database"}, "ground_state": {"method": "r²SCAN", "program": "dft", "energy_above_hull_meV_per_atom": 44, "magnetic_order": "none"}, "notes_on_the_results": {"notes": ["The free electrons' plasma energy is 3.82 eV (3.7 across c and 4.0 along c). The mean ε₁ first rises through zero at 1.59 eV, but with an ε₂ of 15 that is too damped to count as a plasmon. The lowest zero that is sharp, or has little loss, is the plasmon at 16.22 eV.", "Up to 8 eV, the mean ε₂ of the transitions between bands has a local peak of 18 at 3.2 eV. It is already over 1 at 0.3 eV, the lowest energy that is looked at, so no onset is given. A clear window, in which it stays under 1 just above the plasmon, is looked for only where the plasmon lies under 5 eV.", "At 633 nm, depending on the polarisation, it reflects 42% across c and 39% along c, a contrast of 3 points.", "Between 0.5 and 5 eV, a small sphere of it in water absorbs with its most prominent peak at 1.72 eV, where its cross-section for each volume is 12 μm² per μm³ and ε is 1.7 + 14i for the polarisation that absorbs most. By 5 eV that cross-section has risen further, to 48. The sphere's plasmon needs ε₁ near −3.5 and a small ε₂.", "From 3.71 eV to 3.89 eV, ε₁ is negative for one polarisation and positive for another, and that is the widest of several such stretches. But to count as hyperbolic it has to be larger in size than ε₂ in both, and no such range is 0.05 eV wide. Within that stretch it comes nearest at 3.80 eV, where ε is 0.29 + 13i across c and −0.50 + 14i along c."]}, "run_times": {"this_property": ["r²SCAN single point with independent-particle optics (8 atoms, 500 k-points, 114 bands, k·p interpolation between the k-points): 2.3 min on 4 vCPUs (Intel Xeon)."]}}